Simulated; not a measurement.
{"material": "amorphous Co₇₅Zr₂₀P₅", "nominal_atomic_percent": {"Co": 75.0, "P": 5.0, "Zr": 20.0}, "how_its_cells_were_made": "The learned potential PET-OMat-S 1.0 cooled 4 melts of about 100 atoms (starting temperature 2000 K) at 21 to 23 K/ps, with its pressure corrected to DFT's, to 45% of their starting temperature, and then to 300 K in a few ps. VASP, in r²SCAN at one k-point, with collinear spin from a ferromagnetic start, then relaxed each glass's atoms and volume at 0 K. So fast a quench leaves more disorder than a real glass has, and the composition may really crystallise or unmix.", "cell": "Number 3 of 4. One cell's values scatter about the glass's.", "atoms_in_the_cell": {"Co": 75, "P": 5, "Zr": 20}, "structure": {"method": "A learned potential's quench, relaxed in r²SCAN by VASP.", "cubic_cell_side_angstrom": 10.942, "positions_angstrom": {"Co": [[3.44, 5.16, 3.75], [1.71, 1.5, 4.56], [4.82, 1.32, 1.08], [3.99, 1.02, 9.84], [5.2, 6.28, 2.4], [5.7, 5.04, 4.55], [6.01, 5.18, 0.42], [7.94, 1.6, 8.17], [2.49, 10.68, 0.77], [8.57, 2.91, 2.33], [8.34, 4.59, 0.74], [2.15, 9.77, 7.91], [5.49, 7.44, 0.24], [0.57, 9.41, 10.28], [6.61, 2.95, 1.01], [7.03, 1.28, 5.97], [7.02, 4.73, 2.72], [5.12, 5.43, 9.01], [7.01, 3.9, 9.55], [4.42, 0.28, 4.98], [8.57, 1.24, 4.01], [9.4, 10.16, 0.21], [9.32, 3.5, 8.3], [5.12, 2.69, 8.29], [1.54, 3.77, 5.31], [9.09, 10.87, 5.9], [5.34, 10.05, 10.84], [4.81, 3.34, 10.54], [1.45, 6.03, 6.43], [8.39, 3.55, 4.59], [0.43, 2.37, 9.14], [2.17, 7.74, 5.07], [1.02, 7.02, 10.16], [0.93, 4.49, 10.03], [1.85, 0.49, 9.42], [1.08, 1.31, 2.27], [3.38, 1.46, 2.83], [2.64, 7.09, 2.81], [1.1, 5.61, 3.96], [10.68, 3.03, 3.64], [7.52, 10.55, 9.69], [1.1, 3.94, 7.6], [9.73, 0.97, 1.99], [0.92, 5.8, 1.53], [7.56, 10.23, 7.46], [6.32, 1.5, 10.05], [3.02, 3.43, 8.98], [8.66, 8.77, 2.27], [10.02, 7.7, 0.67], [10.6, 7.1, 5.31], [10.74, 0.34, 4.03], [7.45, 6.78, 1.58], [7.26, 7.24, 3.95], [10.84, 8.42, 7.97], [5.7, 8.85, 6.37], [8.21, 5.76, 5.43], [3.82, 7.57, 7.25], [6.08, 6.48, 6.52], [4.5, 3.78, 2.11], [1.96, 3.55, 2.86], [1.6, 8.26, 1.12], [0.35, 7.83, 3.15], [7.62, 5.85, 8.17], [10.81, 3.45, 1.26], [0.27, 0.77, 0.15], [3.67, 2.96, 4.59], [3.97, 8.59, 1.66], [6.19, 8.73, 2.22], [10.29, 4.72, 5.65], [9.63, 9.2, 4.17], [2.57, 5.67, 8.74], [7.51, 8.67, 0.19], [0.05, 9.86, 1.91], [8.21, 6.41, 10.26], [9.07, 8.47, 9.37]], "P": [[1.78, 7.54, 8.06], [3.38, 9.56, 6.07], [10.23, 5.47, 0.07], [4.92, 10.6, 2.78], [4.97, 2.12, 6.16]], "Zr": [[9.54, 5.78, 2.99], [7.04, 3.77, 6.79], [5.17, 10.9, 7.84], [2.48, 1.53, 7.06], [6.98, 10.05, 4.47], [2.34, 9.91, 3.41], [2.35, 2.57, 0.4], [9.0, 2.23, 10.57], [6.07, 2.26, 3.66], [10.21, 2.16, 6.22], [0.57, 9.7, 5.93], [10.28, 5.93, 8.19], [10.12, 10.89, 8.54], [7.25, 0.22, 1.47], [8.51, 8.12, 6.55], [3.31, 5.69, 0.47], [3.31, 8.66, 9.94], [6.28, 8.03, 8.82], [3.89, 4.78, 6.61], [4.66, 7.69, 4.44]]}}, "density": {"method": "The volume that VASP's r²SCAN gave after the learned potential's quench.", "known_error": "Against 31 measured amorphous metals it was 3% high on average, and its root-mean-square error in a change was 9%.", "g_per_cm3": 8.11}}